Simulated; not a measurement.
{"formula": "K2SeI2Br4", "space_group": "I4/m", "property": "orbital make-up of the electronic states", "method": {"name": "r²SCAN+rVV10, with Löwdin's projections of the states", "program": "our DFT code", "known_error": "In our tests on 61 crystals, our DFT code and VASP agreed within 0.05 eV on a centre and 1 point on a share nine times in ten, but another choice of orbitals often changes a share by 10 to 60% of itself, and typically moves a centre by 0.1 eV, or by 0.3 for an early metal's d and 0.7 for a metal's p."}, "notes": ["Our DFT code projects the states on free atoms' orbitals, made orthogonal by Löwdin's method, and our own script averages over energy, so counts and shares are approximate.", "A shell's centre is the mean energy of the middle 80% of its filled states, over all its element's atoms, and its marks are the means around their 10% and 90% points. Its count includes its share of the bonds, so a formally empty shell has one too.", "Energies are from the valence-band top, and states are counted down to −17 eV. A shell may have gaps between its marks, so its centre is a mean and needn't be a level. Weight in a distant band can pull a mark far out, and the centre too.", "The shares of the highest filled and the lowest empty state are means over any states that are degenerate with them. Those within 0.3 eV can differ, since a flatter band nearby can outweigh that state.", "The rest of the states lies in shells that aren't named, such as most elements' outer s, or in no orbital, as between the atoms. Most metals' empty p shells aren't projected on, so their neighbours' counts and shares take in part of that weight.", "These states are calculated without spin–orbit coupling, which would split Br 4p, I 5p and Se 4p.", "The remaining notes are on the crystal's structure and ground state.", "The gap of a halide in r²SCAN+rVV10 is typically 25 to 35% too narrow, by our tests.", "With spin–orbit coupling a gap in r²SCAN+rVV10 is usually too narrow, so it needn't be nearer the real one than the gap without."], "structure": {"cell": {"a": 7.31, "c": 11.234}, "sites": [["K", "4d", 0, 0.5, 0.25], ["Se", "2a", 0, 0, 0], ["I", "4e", 0, 0, 0.2499], ["Br", "8h", 0.1882, 0.3, 0]], "relaxed_in": "r²SCAN+rVV10", "starting_structure": "a calculated one, made by putting other elements into a structure from the Materials Project or the Crystallography Open Database and relaxing it with the learned potential PET-OMat"}, "values": {"filled_shells": {"K 3p": {"electrons_per_atom": 6.0, "centre_eV": -12.44, "lower_mark_eV": -12.5, "upper_mark_eV": -12.3}, "Se 4p": {"electrons_per_atom": 3.3, "centre_eV": null, "lower_mark_eV": null, "upper_mark_eV": -3.5}, "I 5p": {"electrons_per_atom": 5.3, "centre_eV": -1.04, "lower_mark_eV": -3.2, "upper_mark_eV": -0.2}, "Br 4p": {"electrons_per_atom": 5.4, "centre_eV": -1.42, "lower_mark_eV": -3.7, "upper_mark_eV": -0.4}}, "shares_within_0.3_eV_of_the_valence_band_top_percent": {"I 5p": 52, "Br 4p": 44, "the rest": 4}, "shares_within_0.3_eV_of_the_conduction_band_bottom_percent": {"Se 4p": 42, "I 5p": 32, "Br 4p": 20, "the rest": 6}, "shares_of_the_highest_filled_state_percent": {"I 5p": 55, "Br 4p": 45}, "shares_of_the_lowest_empty_state_percent": {"Se 4p": 44, "I 5p": 27, "Br 4p": 22, "the rest": 7}}, "ground_state": {"method": "r²SCAN+rVV10", "program": "our DFT code", "energy_above_hull_meV_per_atom": 30, "magnetic_order": "none"}, "repeats": [{"of": "the analysis of the shells", "report": ["Where the record gives no value, any figure that this repeat has for it isn't a value either.", "Our own script projected VASP's r²SCAN+rVV10 states of our DFT code's structure on free atoms' orbitals, made orthogonal by Löwdin's method, so counts and shares are approximate.", "Filled states per atom, of the shells that this analysis covers, with their centre, and in brackets their mean energies around the 10% and the 90% mark: K 3p, 6.0 electrons at −12.47 eV (−12.55 to −12.37); Se 4p, 3.3 electrons at −4.75 eV (−9.85 to −3.53); I 5p, 5.3 electrons at −1.04 eV (−3.17 to −0.24); Br 4p, 5.4 electrons at −1.43 eV (−3.66 to −0.39).", "Energies are from the valence-band top, and states are counted down to −17 eV. A shell may have gaps between its marks, and a little weight in a distant band can pull either one far out.", "The highest energy at which K 3p holds most of the states is −12.30 eV, and the next band begins 0.55 eV above that."]}, {"of": "the analysis of the band edges", "report": ["Where the record gives no value, any figure that this repeat has for it isn't a value either.", "Our own script projected VASP's r²SCAN+rVV10 states of our DFT code's structure on free atoms' orbitals, made orthogonal by Löwdin's method, so counts and shares are approximate.", "States within 0.3 eV of the valence-band top: 52% I 5p, 44% Br 4p and 3% in other orbitals. The highest filled state itself is 55% I 5p and 45% Br 4p.", "States within 0.3 eV of the conduction-band bottom: 42% Se 4p, 32% I 5p, 20% Br 4p and 6% in other orbitals. The lowest empty state itself is 44% Se 4p, 27% I 5p, 22% Br 4p and 6% in other orbitals.", "The analysis covers only Se 4p, I 5p and Br 4p, so any other shell, such as the s of K, counts among the other orbitals, however large its part."]}], "notes_on_the_results": {"notes": ["Part of Se 4p lies far down, among the s bands, which pull its lower mark down to −10.0 eV, and can pull its centre too, which comes out at −4.77 eV, so neither is given as a value.", "The highest energy at which K 3p holds most of the states is −12.25 eV, and the next band begins 0.50 eV above that."]}, "run_times": {"this_property": ["Our DFT code, r²SCAN+rVV10 single point with density of states (9 atoms, 5×5×5 k-mesh, 10×10×10 k-mesh for the density of states): 30 s on 16 vCPUs (Intel Xeon)."]}}